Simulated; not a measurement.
{"formula": "CaO", "space_group": "Fm-3m", "property": "phonon spectrum", "method": {"name": "harmonic phonons by finite displacements in r²SCAN", "program": "The DFT code for the forces and phonopy 4.13 for the interpolation, with our own scripts for the force constants and sums", "known_error": "In our tests of r²SCAN on insulators without moments, the highest optical frequency at Γ, without any longitudinal shift, was typically 1.3% from the measured one (91 crystals) and the entropy at 298 K 1.2% (62), with nine in ten within about 6 and 4%, but one soft polar mode was 30% too low."}, "notes": ["The force constants are from frozen waves at 16 distinct wavevectors, on a superlattice that is at least 20 Å across.", "The LO–TO splitting is from Born charges and ε∞ found by perturbation theory with r²SCAN.", "The optical frequencies at Γ are without the shift of the longitudinal modes.", "The sums over the modes are given whether or not the crystal survives to each temperature, and leave out anharmonicity and thermal expansion.", "An instability between the calculated wavevectors could be missed, as could a weak one to a uniform strain.", "The Debye temperature is that of a Debye spectrum with the same mean frequency, and can lie far from the usual one, which rests on the sound waves.", "The dispersion's lines are in the reciprocal axes of the conventional cell, and run from Γ up to the wave that doubles the primitive cell. A point with * is interpolated, which is least sure for the lowest branches, and can make a real mode imaginary. At ζ = 0 the longitudinal modes have their shift for that direction.", "The remaining notes are on the crystal's structure and ground state.", "The gap in r²SCAN is typically 20 to 30% too narrow, by our tests."], "structure": {"cell": {"a": 4.795}, "sites": [["Ca", "4a", 0, 0, 0], ["O", "4b", 0.5, 0.5, 0.5]], "relaxed_in": "r²SCAN", "starting_structure": "a measured one from the Crystallography Open Database"}, "values": {"has_imaginary_modes": false, "highest_frequency_cm-1": 566, "optical_frequencies_at_gamma_cm-1": [284, 284, 284], "highest_longitudinal_frequency_at_gamma_cm-1": 566, "frequencies_at_zone_boundary_cm-1": {"L": [182, 182, 313, 313, 377, 482], "X": [204, 204, 300, 308, 308, 398]}, "dispersion_cm-1": {"(ζ, 0, 0)": {"ζ = 0": [0, 0, 0, 284, 284, 566], "ζ = 1/4*": [81, 81, 137, 290, 290, 549], "ζ = 1/2*": [147, 147, 237, 299, 299, 494], "ζ = 3/4*": [189, 189, 287, 306, 306, 432], "ζ = 1": [204, 204, 300, 308, 308, 398]}, "(ζ, ζ, 0)": {"ζ = 0": [0, 0, 0, 284, 284, 566], "ζ = 1/4*": [112, 119, 187, 295, 296, 544], "ζ = 1/2*": [179, 224, 298, 314, 325, 475], "ζ = 3/4*": [204, 274, 284, 312, 372, 380], "ζ = 1": [204, 204, 300, 308, 308, 398]}, "(ζ, ζ, ζ)": {"ζ = 0": [0, 0, 0, 284, 284, 566], "ζ = 1/8*": [72, 72, 121, 288, 288, 560], "ζ = 1/4*": [132, 132, 234, 300, 300, 541], "ζ = 3/8*": [170, 170, 309, 309, 329, 507], "ζ = 1/2": [182, 182, 313, 313, 377, 482]}}, "density_of_states": {"bin_width_cm-1": 40, "percent_of_modes": [0, 0, 2, 4, 13, 12, 6, 32, 13, 3, 4, 5, 4, 2, 0]}, "mean_frequency_cm-1": 295, "mean_frequency_by_element_cm-1": {"Ca": 240, "O": 349}, "debye_temperature_of_the_mean_frequency_K": 566, "widest_gap_cm-1": 0, "zero_point_energy_meV_per_atom": 54.8, "vibrational_free_energy_meV_per_atom": {"50 K": 55, "100 K": 54, "200 K": 46, "298 K": 30, "600 K": -59, "1000 K": -235}, "vibrational_entropy_J_per_K_mol_atoms": {"50 K": 0.4, "100 K": 3.3, "200 K": 12.1, "298 K": 19.8, "600 K": 35.6, "1000 K": 48.0}, "isochoric_heat_capacity_J_per_K_mol_atoms": {"50 K": 1.5, "100 K": 7.9, "200 K": 17.3, "298 K": 20.9, "600 K": 23.8, "1000 K": 24.5}, "isochoric_specific_heat_at_298_K_J_per_g_K": 0.746, "mean_on_site_force_constant_N_per_m": {"Ca": 151, "O": 122}, "rms_displacement_along_one_axis_at_298_K_Å": {"Ca": 0.07, "O": 0.076}, "rms_displacement_along_one_axis_at_0_K_Å": {"Ca": 0.044, "O": 0.057}}, "measured": ["The measured heat capacity is 21.1 J/(K·mol of atoms), at 300 K (quoted by Nath et al., arXiv:1603.06924, 2016).", "The measured standard entropy is 19.05 J/(K·mol of atoms), at 298 K, from a thermochemical table (quoted by the CRC Handbook of Chemistry and Physics, 2000).", "The measured highest infrared-active phonon that isn't an LO mode is 295 cm⁻¹, by infrared spectroscopy (quoted on the web site homepages.ucl.ac.uk).", "Another published value of the highest zone-centre phonon that isn't an LO mode is 311 cm⁻¹ (quoted by Rakesh Roshan et al., arXiv:2110.13857, 2021).", "A measured heat capacity is at constant pressure, and so tends to lie above one at constant volume. It also includes any share of the spins and of the conduction electrons.", "A measured entropy includes any share of the spins and of the conduction electrons, and what expansion adds, which a value at a fixed volume leaves out.", "A measured frequency includes anharmonicity, which a harmonic one leaves out, and a mode that the measurement doesn't see can lie higher.", "Measured: Debye temperature 654 K (lime, from elastic constants).", "Measured: Debye temperature 674.4 K (rock salt, 298 K, from elastic constants, Hill average, pulse ultrasonics).", "Measured: Debye temperature 654 K (lime, polycrystal, 298 K, from elastic constants, 98% dense).", "Measured: heat capacity 42.8 J/(mol K) (lime, 298 K).", "Measured: heat capacity 21.4 J/(K·mol of atoms) (lime, 298 K).", "Measured: standard entropy 9.5 cal/(mol K), or 19.9 J/(K·mol of atoms) (cubic).", "Measured: standard entropy 38.1 J/(mol K) (cubic, 298 K).", "Measured: standard entropy 9.5 cal/(mol K) (cubic).", "Measured: zone-centre LO phonon 570 cm⁻¹ (rocksalt).", "Measured: zone-centre LO phonon 577 cm⁻¹.", "Measured: zone-centre LO phonon 587 cm⁻¹ (NaCl type, infrared reflection analysis)."], "ground_state": {"method": "r²SCAN", "program": "dft", "energy_above_hull_meV_per_atom": 0, "magnetic_order": "none"}, "notes_on_the_results": {"notes": ["The zone's boundary is listed only where a wave doubles the cell. The softest mode there has 100% of its kinetic energy on Ca, and moves the atoms mostly across the wavevector. Ca moves furthest.", "The spectrum has no gap wider than 6 cm⁻¹."]}, "run_times": {"this_property": ["r²SCAN single point, 28 runs: from 1 s (2 atoms, 864 k-points) to 18 s (12 atoms, 144 k-points) on 4 vCPUs (AMD EPYC), summing to 5.5 min.", "r²SCAN DFPT permittivity and Born charges with their ground state (2 atoms, 7×7×7 k-mesh, 8×8×8 k-mesh for the field's response in a reduced basis): 10 s on 4 vCPUs (Intel Xeon).", "phonopy, phonon spectrum and thermal properties from given force constants (2 atoms): 4 s on 4 vCPUs (Intel Xeon).", "phonopy, phonon density of states from given force constants (2 atoms): 4 s on 4 vCPUs (Intel Xeon).", "phonopy, phonon dispersion from given force constants (2 atoms): 3 s on 4 vCPUs (Intel Xeon).", "Together these used 23 vCPU-minutes."]}}